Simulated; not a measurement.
{"formula": "Ga7Al2", "space_group": "P-31m", "property": "optical response and colour of a metal", "method": {"name": "r²SCAN", "program": "dft", "known_error": "In our tests on 21 metals, its reflectance near 633 nm missed the measured one by 4 percentage points in the median, but by 19 to 28 in copper, TiN and AuAl₂, and in an earlier test by 38 in VN."}, "notes": ["The spectrum is that of independent particles, without local fields or spin–orbit coupling. The free electrons' damping isn't calculated, but taken as 0.1 eV. The transitions between bands are smeared by 0.1 eV, and their lifetimes, which would smooth peaks and dips, are left out.", "A reflectance is a flat surface's at normal incidence, and the colour is that of its mirror reflection in daylight. They and ε are means over polarisations. The film is free-standing and has that mean ε, and the sunlight is AM1.5G. The sphere is far smaller than the wavelength, and a value for a range is a mean over photon energy.", "The lowest plasmon is taken as the first energy at which ε₁ rises through zero with an ε₂ under 2, or under 5 if that zero is sharp. The strongest peak of energy loss can lie far higher. Over 8 eV ε₁ often grazes zero, so the plasmon can be many eV wide, and another zero could have counted. Its energy hasn't been tested against measurement."], "values": {"unscreened_plasma_energy_of_free_electrons_eV": 10.96, "polarisation_of_plasmon_and_onset": "none, as they are those of the mean ε", "lowest_plasmon_eV": 14.1, "interband_onset_eV": null, "reflectance_percent": {"450 nm": 95, "550 nm": 94, "633 nm": 94, "650 nm": 94}, "permittivity_at_633_nm": {"ε1": -63, "ε2": 15}, "interband_ε2": {"0.5 eV": 239, "0.75 eV": 151, "1 eV": 98, "1.25 eV": 49, "1.5 eV": 31, "2 eV": 13, "3 eV": 3.6, "5 eV": 0.77}, "plasmonic_quality_−ε1/ε2_at_633_nm": 4.1, "colour_CIELAB": {"L*": 98, "a*": 0, "b*": 0, "C*": 0}, "sunlight_absorbed_by_an_opaque_piece_percent": 6, "daylight_through_a_10_nm_film_percent": 8, "width_of_hyperbolic_range_eV": 0.0, "absorption_of_a_small_sphere_in_water_um2_per_um3": {"400 to 700 nm": 1.4, "700 to 1350 nm": 0.41}, "mean_interband_ε2_from_800_to_2500_nm": 101}, "structure": {"cell": {"a": 5.02, "c": 7.12}, "sites": [["Ga", "1a", 0, 0, 0], ["Ga", "6k", 0.3367, 0, 0.3311], ["Al", "2c", "1/3", "2/3", 0]], "relaxed_in": "r²SCAN", "starting_structure": "a calculated one from the Alexandria database"}, "ground_state": {"method": "r²SCAN", "program": "dft", "energy_above_hull_meV_per_atom": 126, "magnetic_order": "none"}, "notes_on_the_results": {"notes": ["The free electrons' plasma energy is 10.96 eV (10.9 across c and 11.0 along c). With the transitions between bands, the lowest plasmon lies at 14.10 eV, where the mean ε₁ rises through zero and ε₂, with the free electrons' part, is 0.03.", "The mean ε₂ of the transitions between bands is already over 1 at 0.3 eV, the lowest energy that is looked at, so no onset is given. But it falls under 1 higher up. Counting only energies below 5 eV, it stays there longest from 4.59 eV, and that stretch lasts up to 21 eV, as far as is looked. A clear window, in which it stays under 1 just above the plasmon, is looked for only where the plasmon lies under 5 eV.", "The absorption of a small sphere of it in water has no strong, clear peak between 0.5 and 5 eV, but rises to 15 μm² per μm³ by 5 eV. The sphere's plasmon needs ε₁ near −3.5 and a small ε₂."]}, "run_times": {"this_property": ["r²SCAN single point with independent-particle optics (9 atoms, 384 k-points, 101 bands, k·p interpolation between the k-points): 1.9 min on 4 vCPUs (AMD EPYC)."]}}